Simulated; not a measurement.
{"formula": "TlCuPaTe4", "space_group": "P2_1/m", "property": "electric field gradients and quadrupole couplings", "method": {"name": "r²SCAN+rVV10", "program": "dft", "known_error": "In our tests on 74 crystals, 83 quadrupole couplings of various elements lay typically 10% from the measured ones, and within 25% four times in five, though small ones can be far off."}, "notes": ["The gradients are for atoms at rest. Vzz is the tensor's principal value of largest size. A coupling is the size of eQVzz/h, for the isotope's tabulated quadrupole moment Q (Stone, IAEA, INDC(NDS)-0833, 2021). A site's number counts its element's sites in the structure's order.", "Spin–orbit coupling is left out, which can move the gradients at and beside Tl, Pa and Te. In our tests it moved some heavy elements' by next to nothing, and Bi's in Bi₂Se₃ by over half.", "We haven't compared a gradient at Tl with measurement, so the known error doesn't cover it.", "The remaining notes are on the crystal's structure and ground state.", "Few compounds of Pa have been made, so a missing competing phase is likelier than usual.", "DFT can miss strong correlation in the 5f bands of protactinium, so the real states at the Fermi level may be quite different."], "caution": "Some of these results are doubtful; see the notes after them.", "structure": {"cell": {"a": 7.354, "b": 6.255, "c": 9.569, "beta": 108.9}, "sites": [["Tl", "2e", 0.2379, 0.25, 0.0529], ["Cu", "2e", 0.7262, 0.25, 0.6706], ["Pa", "2e", 0.2731, 0.25, 0.5636], ["Te", "2e", 0.5629, 0.25, 0.8657], ["Te", "2e", 0.5638, 0.25, 0.3946], ["Te", "4f", 0.0174, 0.5056, 0.712]], "relaxed_in": "r²SCAN+rVV10", "starting_structure": "a calculated one from the Alexandria database"}, "values": {"sites": {"Tl": {"Vzz_1e21_V_per_m2": -8.36, "asymmetry": 0.53}, "Cu": {"Vzz_1e21_V_per_m2": -3.12, "asymmetry": 0.36, "Vzz_axis": "towards a neighbouring Te", "isotope": "63Cu", "quadrupole_coupling_size_MHz": 16.6, "highest_NQR_line_MHz": 8.46}, "Pa": {"Vzz_1e21_V_per_m2": null}, "Te1": {"Vzz_1e21_V_per_m2": 17.7, "asymmetry": 0.54}, "Te2": {"Vzz_1e21_V_per_m2": -12.7, "asymmetry": 0.27}, "Te3": {"Vzz_1e21_V_per_m2": 39.1, "asymmetry": 0.25}}}, "ground_state": {"method": "r²SCAN+rVV10", "program": "dft", "energy_above_hull_meV_per_atom": 0, "magnetic_order": "none"}, "notes_on_the_results": {"notes": ["In 10²¹ V/m², Vzz comes out as +22.8 (asymmetry 0.47) at Pa. That isn't given as a value, since the f shell may be partly filled, and this calculation can't be relied on for which of its orbitals are filled.", "By Löwdin's projections, Cu's d orbitals hold 9.75 electrons, and dxy + dx²−y² − (dxz + dyz)/2 − dz² is −0.01, with z along the axis of Vzz. These counts move charge from anions to cations, so they compare only between sites with like neighbours, and to about 0.03 electron. A positive imbalance makes Vzz more positive, but uneven p orbitals, which aren't counted, often outweigh it.", "At Tl, Te1, Te2 and Te3, a coarser mesh of k-points may change the gradient by up to a quarter, or by 0.04 × 10²¹ V/m² where it is small.", "The remaining notes are on the crystal's structure and ground state.", "Spin–orbit coupling takes the ground state's density of states at the Fermi level from 0.19 to 0.29 per eV per atom."]}, "run_times": {"this_property": ["r²SCAN+rVV10 single point with electric field gradients, 2 runs (14 atoms): 34 s (490 k-points) and 48 s (200 k-points) on 16 vCPUs.", "r²SCAN+rVV10 single point (14 atoms, 200 k-points): 50 s on 16 vCPUs (Intel Xeon).", "Together these used 35 vCPU-minutes."]}}